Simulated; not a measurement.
{"formula": "Ca2Ni3Ge", "space_group": "R-3m", "property": "electric field gradients and quadrupole couplings", "method": {"name": "r²SCAN", "program": "our DFT code", "known_error": "In our tests on 74 crystals, 83 quadrupole couplings of various elements lay typically 10% from the measured ones, and within 25% four times in five, though small ones can be far off."}, "notes": ["The gradients are for atoms at rest. Vzz is the tensor's principal value of largest size. A coupling is the size of eQVzz/h, for the isotope's tabulated quadrupole moment Q (Stone, IAEA, INDC(NDS)-0833, 2021).", "The gradient at Ni is less sure than the known error says. In our repeats of gradients over 0.3 × 10²¹ V/m² that passed our other checks, our DFT code's and VASP's sizes differed by over a quarter at 17 of 48 sites of Ni and 12 of 44 of Ir, against 4% of all others."], "caution": "Some of these results are doubtful; see the notes after them.", "values": {"sites": {"Ca": {"Vzz_1e21_V_per_m2": 0.4, "asymmetry": 0.0, "Vzz_axis": "along c (towards a neighbouring Ca)", "isotope": "43Ca", "quadrupole_coupling_size_MHz": 0.394, "highest_NQR_line_MHz": 0.084}, "Ni": {"Vzz_1e21_V_per_m2": 2.18, "asymmetry": 0.66, "isotope": "61Ni", "quadrupole_coupling_size_MHz": 8.52, "highest_NQR_line_MHz": 4.56}, "Ge": {"Vzz_1e21_V_per_m2": 1.8, "asymmetry": 0.0, "isotope": "73Ge", "quadrupole_coupling_size_MHz": 8.51, "highest_NQR_line_MHz": 1.42}}}, "structure": {"cell": {"a": 5.253, "c": 11.987}, "sites": [["Ca", "6c", 0, 0, 0.3748], ["Ni", "9d", 0.5, 0, 0.5], ["Ge", "3a", 0, 0, 0]], "relaxed_in": "r²SCAN", "starting_structure": "a calculated one from the Alexandria database"}, "ground_state": {"method": "r²SCAN", "program": "our DFT code", "energy_above_hull_meV_per_atom": 64, "magnetic_order": "none"}, "notes_on_the_results": {"notes": ["At Ni and Ge, a coarser mesh of k-points may change the gradient by up to a quarter, or by 0.04 × 10²¹ V/m² where it is small."]}, "run_times": {"this_property": ["Our DFT code, r²SCAN single point with electric field gradients (6 atoms, 16×16×16 k-mesh): 20 s on 16 vCPUs (Intel Xeon).", "Our DFT code, r²SCAN single point with electric field gradients (6 atoms, 13×13×13 k-mesh): 24 s on 4 vCPUs (Intel Xeon).", "Together these used 6.9 vCPU-minutes."]}}